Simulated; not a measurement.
{"material": "Mo₃Si on H-terminated diamond(111)", "family": "contacts to diamond", "design": {"semiconductor": "diamond", "face": "(111)", "contact": "Mo3Si", "termination": "H"}, "name": "Mo₃Si on H-terminated diamond(111)", "semiconductor": "diamond", "semiconductor_face": "(111)", "contact": "Mo3Si", "contact_structure": "A15", "contact_space_group": "Pm-3n", "spin": "none, so any magnetic order is left out", "terminating_element": "H", "segregated_element": null, "method": "Periodic cells of alternating semiconductor and contact, each with two interfaces and its own orientation of the contact, which takes the strain. The learned potential PET-MAD chose each cell's endings and arrangement. Our DFT code then relaxed all but the semiconductor's middle in r²SCAN (PAW, 480 eV). A barrier joins r²SCAN's Fermi level to the bulk's HSE06 band edges through the electrostatic potential in that middle, with spin–orbit coupling in the valence edge. It and the interface energy are means of the cell's two interfaces. The interface energy is against the bulk semiconductor and the strained contact, whose strain energy is the learned potential's, at the chemical potentials given, which are in the middle of any range that is left free, and against the pure element for any added atoms. That with no reservoir has each cell at the potentials that favour it least, of those that the two crystals allow. A relaxation has settled once its forces are under 0.12 eV/Å and the next step promises under 0.03 eV, or once they are under 0.35 eV/Å and two steps have gained under 0.03 eV.", "check_against_measurements": {"summary": "This method failed its comparison with measurements on such contacts. Against published hole barriers of 38 contacts on bare or terminated diamond, it was 0.62 eV off (root mean square), and 0.31 eV too high on average. The difference between two contacts or terminations was 0.66 eV off, which ties with the 0.67 eV of predicting none. Compounds and interface energies are unchecked. That comparison came before terminated faces were made to keep their order, and a rerun of most of those cases was no better. The calculated gap is 5.30 eV, against a measured 5.47 (as quoted by Baumann and Nemanich, Journal of Applied Physics 83, 2072, 1998). So these values are this method's, and aren't known to be a real contact's.", "properties": {}}, "notes": ["every interface is clean and at 0 K; the search lets the outer 3 to 4 Å of each crystal mix, which for a reactive metal can take up most or all of the contact, as that may be only 11 Å thick", "the search is short and can miss the lowest arrangement, and the barriers have no image lowering or band bending", "the k-mesh is shifted to leave out the zone's centre, so states at a band's very edge aren't sampled; a negative barrier means that the Fermi level lies in the band, and its size is rough", "VASP supplied the band edges' small steps from the k-mesh to the true extrema, and the spin–orbit shift", "each face has one terminating atom for each of its outer atoms, and the search favoured arrangements that keep that layer on it under the contact"], "caution": "Some of these results are doubtful; see the notes after them.", "electron_barrier_eV": 4.74, "hole_barrier_eV": 0.55, "hse06_band_gap_eV": 5.3, "interface_energy_J_per_m2": 1.65, "interface_energy_with_no_reservoir_J_per_m2": 1.79, "values_are": "means over the cells", "cells_without_a_result": 0, "barrier_standard_error_eV": 0.1, "barrier_standard_error_is": "from the 0.14 eV by which such a contact's cells usually scatter", "chemical_potentials_against_the_elements_eV": {"C": 0.0, "Mo": -0.22, "Si": -0.66}, "cells": [{"contact_face": "(111)", "contact_strains_percent": [-3.6, -3.6], "area_angstrom2": 38.4, "formula": "C140H14Mo24Si9", "electron_barrier_eV": 4.74, "hole_barrier_eV": 0.55, "interface_energy_J_per_m2": 1.65, "k_mesh": [6, 6, 1], "largest_force_eV_per_angstrom": 0.104, "relaxation_settled": true, "thickest_mixed_layer_angstrom": 0.0, "contact_atoms": 33, "contact_atoms_over_3.6_angstrom_from_the_semiconductors": 33, "structure_from_the_learned_potential": {"lattice_angstrom": [[-1.259, 6.541, 0.0], [-5.035, -4.361, 0.0], [1.34, -0.781, 37.733]], "species": ["Si", "Mo", "Mo", "Mo", "Si", "Mo", "Mo", "Mo", "Si", "H", "H", "H", "H", "H", "H", "H", "C", "C", "C", "C", "C", "C", "C", "C", "C", "C", "C", "C", "C", "C", "C", "C", "C", "C", "C", "C", "C", "C", "C", "C", "C", "C", "C", "C", "C", "C", "C", "C", "C", "C", "C", "C", "C", "C", "C", "C", "C", "C", "C", "C", "C", "C", "C", "C", "C", "C", "C", "C", "C", "C", "C", "C", "C", "C", "C", "C", "C", "C", "C", "C", "C", "C", "C", "C", "C", "C", "C", "C", "C", "C", "C", "C", "C", "C", "C", "C", "C", "C", "C", "C", "C", "C", "C", "C", "C", "C", "C", "C", "C", "C", "C", "C", "C", "C", "C", "C", "C", "C", "C", "C", "C", "C", "C", "C", "C", "C", "C", "C", "C", "C", "C", "C", "C", "C", "C", "C", "C", "C", "C", "C", "C", "C", "C", "C", "C", "C", "C", "C", "C", "C", "C", "C", "C", "C", "C", "C", "H", "H", "H", "H", "H", "H", "H", "Si", "Mo", "Mo", "Mo", "Si", "Mo", "Mo", "Mo", "Si", "Mo", "Mo", "Mo", "Si", "Mo", "Mo", "Mo", "Si", "Mo", "Mo", "Mo", "Si", "Mo", "Mo", "Mo"], "cartesian_positions_angstrom": [[-3.782, 3.651, -17.001], [-1.602, 4.855, -16.222], [-4.659, -1.601, -16.224], [-3.834, 1.158, -16.22], [-1.266, 0.745, -15.587], [-2.721, -1.247, -14.861], [-2.258, 3.003, -14.854], [-5.11, 2.659, -14.858], [-5.045, 0.019, -14.191], [-1.256, 2.191, -11.609], [-2.523, 0.003, -11.612], [-3.78, 2.18, -11.614], [-6.286, 2.176, -11.613], [-2.51, 4.355, -11.615], [-3.777, -2.18, -11.613], [-5.032, -0.0, -11.599], [-1.258, 2.181, -10.507], [-5.034, -4.362, -10.511], [-3.777, -2.181, -10.51], [-2.517, 0.0, -10.509], [-2.516, 4.357, -10.512], [-3.776, 2.181, -10.51], [-5.034, 0.0, -10.5], [-2.517, 2.905, -10.023], [-1.256, 0.726, -10.026], [-2.516, -1.455, -10.025], [-5.035, 2.906, -10.025], [-1.259, 5.087, -10.022], [-3.775, 0.728, -10.02], [-5.034, -1.454, -10.02], [-5.037, 2.907, -8.479], [-1.258, 0.727, -8.479], [-2.517, -1.454, -8.481], [-2.516, 2.906, -8.478], [-5.035, -1.456, -8.478], [-1.259, 5.088, -8.479], [-3.775, 0.728, -8.476], [-1.258, 3.634, -7.965], [-2.516, 1.452, -7.964], [-5.036, -2.906, -7.964], [-1.26, -0.726, -7.965], [-5.034, 1.452, -7.963], [-3.776, -0.729, -7.965], [-3.776, 3.633, -7.965], [-1.259, 3.635, -6.422], [-2.517, 1.454, -6.422], [-5.035, -2.91, -6.422], [-3.775, -0.728, -6.421], [-5.035, 1.453, -6.422], [-1.26, -0.727, -6.423], [-3.776, 3.632, -6.422], [-1.258, 2.181, -5.908], [-3.776, -2.183, -5.908], [-2.517, 0.0, -5.908], [-3.777, 2.179, -5.91], [-2.518, 4.361, -5.909], [-5.034, -0.0, -5.908], [-5.035, -4.363, -5.909], [-1.259, 6.54, -4.368], [-2.518, -0.001, -4.366], [-3.777, 2.179, -4.369], [-3.778, -2.18, -4.368], [-5.036, -0.001, -4.366], [-2.518, 4.359, -4.368], [-1.259, 2.179, -4.366], [-5.036, -1.455, -3.853], [-1.26, 5.086, -3.855], [-3.777, 0.726, -3.855], [-5.036, 2.907, -3.856], [-1.258, 0.725, -3.854], [-2.519, 2.905, -3.855], [-2.518, -1.456, -3.855], [-5.036, -1.454, -2.313], [-1.259, 5.088, -2.313], [-3.777, 0.727, -2.313], [-5.036, 2.907, -2.313], [-1.259, 0.727, -2.313], [-2.518, 2.907, -2.313], [-2.518, -1.454, -2.313], [-3.777, -0.727, -1.799], [-5.036, 1.454, -1.799], [-2.518, 1.454, -1.799], [-3.777, 3.634, -1.799], [-5.036, -2.907, -1.799], [-1.259, 3.634, -1.799], [-1.259, -0.727, -1.799], [-3.777, -0.727, -0.257], [-5.036, 1.454, -0.257], [-2.518, 1.454, -0.257], [-3.777, 3.634, -0.257], [-5.036, -2.907, -0.257], [-1.259, 3.634, -0.257], [-1.259, -0.727, -0.257], [-2.518, 0.0, 0.257], [-3.777, 2.18, 0.257], [-1.259, 2.18, 0.257], [-2.518, 4.361, 0.257], [-3.777, -2.18, 0.257], [-5.036, 0.0, 0.257], [-1.259, 6.541, 0.257], [-2.518, 0.0, 1.799], [-3.777, 2.18, 1.799], [-1.259, 2.18, 1.799], [-2.518, 4.361, 1.799], [-3.777, -2.18, 1.799], [-5.036, 0.0, 1.799], [-1.259, 6.541, 1.799], [-1.259, 0.727, 2.313], [-2.518, 2.907, 2.313], [-5.036, -1.454, 2.313], [-1.259, 5.088, 2.313], [-2.518, -1.454, 2.313], [-3.777, 0.727, 2.313], [-5.036, 2.907, 2.313], [-1.262, 0.725, 3.854], [-2.519, 2.908, 3.854], [-5.039, -1.454, 3.854], [-1.26, 5.086, 3.854], [-2.521, -1.455, 3.854], [-3.778, 0.727, 3.854], [-5.036, 2.908, 3.854], [-3.78, -0.727, 4.367], [-2.518, 1.454, 4.367], [-5.037, 1.454, 4.367], [-3.778, 3.634, 4.367], [-5.038, -2.909, 4.366], [-1.26, 3.634, 4.367], [-1.261, -0.729, 4.365], [-3.777, -0.726, 5.91], [-2.519, 1.453, 5.908], [-5.036, -2.908, 5.909], [-5.039, 1.454, 5.908], [-1.263, -0.727, 5.907], [-3.78, 3.633, 5.908], [-1.26, 3.633, 5.908], [-3.779, 2.178, 6.422], [-2.52, 0.0, 6.424], [-2.52, 4.361, 6.42], [-1.259, 2.178, 6.42], [-5.037, 0.0, 6.422], [-3.778, -2.18, 6.421], [-0.005, -0.001, 6.421], [-3.784, 2.183, 7.967], [-1.266, 2.184, 7.965], [-2.523, 4.36, 7.965], [-2.526, 0.001, 7.971], [-5.043, 0.0, 7.968], [-3.783, -2.18, 7.968], [-0.007, 0.003, 7.97], [-2.526, 2.909, 8.446], [-2.523, -1.454, 8.452], [-3.785, 0.73, 8.454], [-5.042, -1.453, 8.451], [-5.041, 2.909, 8.454], [-1.267, 0.731, 8.453], [-1.266, 5.09, 8.451], [-2.525, 2.909, 9.545], [-2.521, -1.456, 9.555], [-3.779, 0.732, 9.557], [-5.047, -1.454, 9.554], [-5.031, 2.914, 9.555], [-1.272, 0.738, 9.554], [-1.268, 5.083, 9.553], [-2.444, 2.873, 12.165], [-2.372, 0.228, 12.832], [-3.505, -2.41, 12.832], [-5.223, -0.111, 12.833], [-6.219, 2.145, 13.558], [-0.849, 2.393, 14.196], [-3.652, 1.73, 14.196], [-2.825, 4.489, 14.196], [-3.7, -0.762, 14.973], [-5.914, 0.508, 15.677], [-4.956, 3.228, 15.678], [-1.493, 0.517, 15.68], [-2.442, 2.873, 16.397], [-4.021, 0.879, 17.113], [-2.118, -1.309, 17.114], [-4.965, -1.86, 17.114], [-6.218, 2.146, 17.854], [-2.125, 1.227, 18.594], [-1.181, 3.969, 18.594], [-4.025, 3.416, 18.595], [-3.702, -0.761, 19.308], [-5.267, -2.763, 20.028], [-4.651, 1.591, 20.029], [-2.447, 5.425, 20.029]]}, "structure_relaxed_in_r2scan": {"lattice_angstrom": [[-1.259, 6.541, 0.0], [-5.035, -4.361, 0.0], [1.347, -0.799, 37.783]], "species": ["Si", "Mo", "Mo", "Mo", "Si", "Mo", "Mo", "Mo", "Si", "H", "H", "H", "H", "H", "H", "H", "C", "C", "C", "C", "C", "C", "C", "C", "C", "C", "C", "C", "C", "C", "C", "C", "C", "C", "C", "C", "C", "C", "C", "C", "C", "C", "C", "C", "C", "C", "C", "C", "C", "C", "C", "C", "C", "C", "C", "C", "C", "C", "C", "C", "C", "C", "C", "C", "C", "C", "C", "C", "C", "C", "C", "C", "C", "C", "C", "C", "C", "C", "C", "C", "C", "C", "C", "C", "C", "C", "C", "C", "C", "C", "C", "C", "C", "C", "C", "C", "C", "C", "C", "C", "C", "C", "C", "C", "C", "C", "C", "C", "C", "C", "C", "C", "C", "C", "C", "C", "C", "C", "C", "C", "C", "C", "C", "C", "C", "C", "C", "C", "C", "C", "C", "C", "C", "C", "C", "C", "C", "C", "C", "C", "C", "C", "C", "C", "C", "C", "C", "C", "C", "C", "C", "C", "C", "C", "C", "C", "H", "H", "H", "H", "H", "H", "H", "Si", "Mo", "Mo", "Mo", "Si", "Mo", "Mo", "Mo", "Si", "Mo", "Mo", "Mo", "Si", "Mo", "Mo", "Mo", "Si", "Mo", "Mo", "Mo", "Si", "Mo", "Mo", "Mo"], "cartesian_positions_angstrom": [[-3.779, 3.636, -16.984], [-1.618, 4.838, -16.244], [-4.624, -1.605, -16.217], [-3.854, 1.183, -16.22], [-1.273, 0.757, -15.617], [-2.668, -1.262, -14.837], [-2.257, 2.998, -14.818], [-5.146, 2.655, -14.831], [-5.054, -0.007, -14.254], [-1.251, 2.178, -11.62], [-2.521, 0.005, -11.621], [-3.776, 2.186, -11.622], [-6.302, 2.175, -11.619], [-2.528, 4.36, -11.621], [-3.778, -2.185, -11.622], [-5.039, 0.004, -11.614], [-1.26, 2.183, -10.514], [-5.038, -4.36, -10.514], [-3.778, -2.18, -10.516], [-2.518, 0.002, -10.516], [-2.519, 4.361, -10.515], [-3.777, 2.182, -10.516], [-5.036, 0.002, -10.513], [-2.52, 2.908, -10.03], [-1.26, 0.73, -10.029], [-2.519, -1.453, -10.03], [-5.035, 2.907, -10.03], [-1.259, 5.087, -10.026], [-3.778, 0.729, -10.028], [-5.036, -1.451, -10.028], [-5.036, 2.908, -8.478], [-1.261, 0.729, -8.477], [-2.519, -1.452, -8.479], [-2.518, 2.908, -8.48], [-5.036, -1.455, -8.479], [-1.259, 5.087, -8.477], [-3.777, 0.728, -8.48], [-1.26, 3.633, -7.965], [-2.52, 1.454, -7.964], [-5.036, -2.908, -7.966], [-1.259, -0.726, -7.967], [-5.036, 1.455, -7.968], [-3.777, -0.726, -7.966], [-3.778, 3.635, -7.968], [-1.259, 3.635, -6.424], [-2.518, 1.456, -6.422], [-5.035, -2.907, -6.425], [-3.778, -0.727, -6.425], [-5.034, 1.454, -6.424], [-1.26, -0.726, -6.423], [-3.775, 3.635, -6.424], [-1.257, 2.181, -5.91], [-3.776, -2.18, -5.91], [-2.52, 0.001, -5.911], [-3.777, 2.182, -5.908], [-2.517, 4.361, -5.909], [-5.036, -0.001, -5.91], [-5.035, -4.36, -5.91], [-1.257, 6.543, -4.368], [-2.519, 0.0, -4.368], [-3.775, 2.182, -4.366], [-3.776, -2.178, -4.368], [-5.035, -0.0, -4.368], [-2.518, 4.361, -4.366], [-1.26, 2.181, -4.367], [-5.035, -1.454, -3.854], [-1.257, 5.089, -3.855], [-3.777, 0.727, -3.853], [-5.034, 2.91, -3.854], [-1.259, 0.726, -3.855], [-2.517, 2.908, -3.852], [-2.517, -1.453, -3.854], [-5.036, -1.454, -2.313], [-1.259, 5.088, -2.313], [-3.777, 0.727, -2.313], [-5.036, 2.907, -2.313], [-1.259, 0.727, -2.313], [-2.518, 2.907, -2.313], [-2.518, -1.454, -2.313], [-3.777, -0.727, -1.799], [-5.036, 1.454, -1.799], [-2.518, 1.454, -1.799], [-3.777, 3.634, -1.799], [-5.036, -2.907, -1.799], [-1.259, 3.634, -1.799], [-1.259, -0.727, -1.799], [-3.777, -0.727, -0.257], [-5.036, 1.454, -0.257], [-2.518, 1.454, -0.257], [-3.777, 3.634, -0.257], [-5.036, -2.907, -0.257], [-1.259, 3.634, -0.257], [-1.259, -0.727, -0.257], [-2.518, 0.0, 0.257], [-3.777, 2.18, 0.257], [-1.259, 2.18, 0.257], [-2.518, 4.361, 0.257], [-3.777, -2.18, 0.257], [-5.036, 0.0, 0.257], [-1.259, 6.541, 0.257], [-2.518, 0.0, 1.799], [-3.777, 2.18, 1.799], [-1.259, 2.18, 1.799], [-2.518, 4.361, 1.799], [-3.777, -2.18, 1.799], [-5.036, 0.0, 1.799], [-1.259, 6.541, 1.799], [-1.259, 0.727, 2.313], [-2.518, 2.907, 2.313], [-5.036, -1.454, 2.313], [-1.259, 5.088, 2.313], [-2.518, -1.454, 2.313], [-3.777, 0.727, 2.313], [-5.036, 2.907, 2.313], [-1.264, 0.726, 3.855], [-2.52, 2.907, 3.855], [-5.038, -1.455, 3.855], [-1.26, 5.088, 3.855], [-2.521, -1.453, 3.856], [-3.779, 0.728, 3.857], [-5.038, 2.908, 3.854], [-3.78, -0.727, 4.369], [-2.521, 1.453, 4.369], [-5.039, 1.455, 4.369], [-3.78, 3.634, 4.369], [-5.039, -2.909, 4.369], [-1.261, 3.634, 4.37], [-1.261, -0.727, 4.369], [-3.782, -0.728, 5.913], [-2.523, 1.453, 5.91], [-5.041, -2.908, 5.911], [-5.041, 1.453, 5.912], [-1.265, -0.727, 5.912], [-3.782, 3.633, 5.912], [-1.262, 3.634, 5.912], [-3.782, 2.178, 6.423], [-2.524, 0.0, 6.423], [-2.522, 4.36, 6.422], [-1.265, 2.18, 6.424], [-5.04, -0.001, 6.423], [-3.782, -2.182, 6.425], [-0.006, -0.001, 6.424], [-3.782, 2.18, 7.971], [-1.266, 2.18, 7.972], [-2.525, 4.359, 7.971], [-2.525, -0.002, 7.975], [-5.042, -0.002, 7.974], [-3.784, -2.181, 7.975], [-0.007, -0.002, 7.975], [-2.525, 2.906, 8.453], [-2.524, -1.456, 8.46], [-3.784, 0.726, 8.46], [-5.042, -1.455, 8.46], [-5.042, 2.905, 8.459], [-1.266, 0.726, 8.462], [-1.266, 5.086, 8.46], [-2.527, 2.907, 9.554], [-2.526, -1.453, 9.566], [-3.792, 0.723, 9.565], [-5.037, -1.457, 9.566], [-5.041, 2.895, 9.564], [-1.27, 0.731, 9.567], [-1.27, 5.082, 9.565], [-2.428, 2.9, 12.238], [-2.336, 0.237, 12.818], [-3.554, -2.386, 12.824], [-5.223, -0.103, 12.806], [-6.209, 2.136, 13.603], [-0.828, 2.417, 14.228], [-3.627, 1.71, 14.206], [-2.858, 4.498, 14.204], [-3.702, -0.744, 14.972], [-5.93, 0.506, 15.717], [-4.953, 3.222, 15.71], [-1.492, 0.522, 15.706], [-2.448, 2.868, 16.41], [-4.025, 0.877, 17.148], [-2.118, -1.309, 17.14], [-4.96, -1.864, 17.14], [-6.214, 2.138, 17.885], [-2.11, 1.218, 18.622], [-1.175, 3.959, 18.629], [-4.016, 3.404, 18.63], [-3.686, -0.773, 19.36], [-5.24, -2.772, 20.053], [-4.642, 1.573, 20.063], [-2.441, 5.414, 20.06]]}}, {"contact_face": "(111)", "contact_strains_percent": [-3.6, -3.6], "area_angstrom2": 38.4, "formula": "C140H14Mo24Si9", "electron_barrier_eV": 4.74, "hole_barrier_eV": 0.55, "interface_energy_J_per_m2": 1.65, "k_mesh": [6, 6, 1], "largest_force_eV_per_angstrom": 0.214, "relaxation_settled": true, "thickest_mixed_layer_angstrom": 0.0, "contact_atoms": 33, "contact_atoms_over_3.6_angstrom_from_the_semiconductors": 33, "structure_from_the_learned_potential": {"lattice_angstrom": [[-1.259, 6.541, 0.0], [-5.035, -4.361, 0.0], [2.498, 0.151, 37.734]], "species": ["Si", "Mo", "Mo", "Mo", "Si", "Mo", "Mo", "Mo", "Si", "H", "H", "H", "H", "H", "H", "H", "C", "C", "C", "C", "C", "C", "C", "C", "C", "C", "C", "C", "C", "C", "C", "C", "C", "C", "C", "C", "C", "C", "C", "C", "C", "C", "C", "C", "C", "C", "C", "C", "C", "C", "C", "C", "C", "C", "C", "C", "C", "C", "C", "C", "C", "C", "C", "C", "C", "C", "C", "C", "C", "C", "C", "C", "C", "C", "C", "C", "C", "C", "C", "C", "C", "C", "C", "C", "C", "C", "C", "C", "C", "C", "C", "C", "C", "C", "C", "C", "C", "C", "C", "C", "C", "C", "C", "C", "C", "C", "C", "C", "C", "C", "C", "C", "C", "C", "C", "C", "C", "C", "C", "C", "C", "C", "C", "C", "C", "C", "C", "C", "C", "C", "C", "C", "C", "C", "C", "C", "C", "C", "C", "C", "C", "C", "C", "C", "C", "C", "C", "C", "C", "C", "C", "C", "C", "C", "C", "C", "H", "H", "H", "H", "H", "H", "H", "Si", "Mo", "Mo", "Mo", "Si", "Mo", "Mo", "Mo", "Si", "Mo", "Mo", "Mo", "Si", "Mo", "Mo", "Mo", "Si", "Mo", "Mo", "Mo", "Si", "Mo", "Mo", "Mo"], "cartesian_positions_angstrom": [[-5.037, -1.464, -16.989], [-4.164, 3.788, -16.207], [-2.187, 1.693, -16.212], [-4.986, 1.027, -16.21], [-1.262, -0.741, -15.572], [-1.516, 3.543, -14.847], [-4.841, -3.112, -14.843], [-3.71, -0.465, -14.844], [-3.778, 2.177, -14.184], [-2.518, 4.354, -11.606], [-5.037, 0.008, -11.608], [-6.281, 2.183, -11.602], [-3.773, -2.18, -11.614], [-1.262, 2.19, -11.609], [-2.52, 0.011, -11.603], [-3.778, 2.18, -11.594], [-2.517, 4.361, -10.503], [-6.293, 2.184, -10.499], [-5.038, 0.001, -10.504], [-3.778, -2.178, -10.51], [-3.779, 2.182, -10.495], [-1.26, 2.183, -10.505], [-2.519, 0.0, -10.5], [-5.035, -1.453, -10.019], [-1.259, 0.729, -10.018], [-1.259, 5.09, -10.019], [-2.52, -1.456, -10.018], [-2.518, 2.908, -10.014], [-3.778, 0.727, -10.015], [-5.036, 2.912, -10.012], [-1.261, 5.088, -8.47], [-1.258, 0.727, -8.47], [-5.038, -1.454, -8.472], [-2.515, -1.448, -8.47], [-2.519, 2.912, -8.47], [-3.778, 0.728, -8.47], [-5.037, 2.907, -8.467], [-1.258, -0.725, -7.953], [-3.779, 3.639, -7.957], [-5.037, 1.452, -7.955], [-1.26, 3.635, -7.953], [-3.778, -0.727, -7.956], [-2.518, 1.456, -7.959], [-5.036, -2.906, -7.955], [-5.037, 1.454, -6.417], [-1.262, -0.725, -6.414], [-2.52, 1.453, -6.419], [-3.778, 3.636, -6.417], [-3.777, -0.725, -6.416], [-1.261, 3.633, -6.415], [-5.036, -2.906, -6.416], [-3.778, 2.181, -5.904], [-6.296, 2.18, -5.903], [-3.777, -2.179, -5.905], [-1.262, 2.179, -5.904], [-2.518, 4.361, -5.904], [-5.038, -0.001, -5.905], [-2.52, 0.002, -5.905], [-3.771, 2.177, -4.365], [-3.771, -2.182, -4.366], [-5.029, -4.364, -4.363], [-2.512, 4.358, -4.364], [-1.254, 2.178, -4.365], [-2.512, -0.002, -4.365], [-5.031, -0.003, -4.365], [-5.03, -1.458, -3.851], [-1.254, 5.086, -3.85], [-3.772, 0.725, -3.85], [-5.029, 2.906, -3.851], [-1.253, 0.725, -3.851], [-2.514, 2.904, -3.85], [-2.513, -1.456, -3.85], [-5.036, -1.454, -2.313], [-1.259, 5.088, -2.313], [-3.777, 0.727, -2.313], [-5.036, 2.907, -2.313], [-1.259, 0.727, -2.313], [-2.518, 2.907, -2.313], [-2.518, -1.454, -2.313], [-3.777, -0.727, -1.799], [-5.036, 1.454, -1.799], [-2.518, 1.454, -1.799], [-3.777, 3.634, -1.799], [-5.036, -2.907, -1.799], [-1.259, 3.634, -1.799], [-1.259, -0.727, -1.799], [-3.777, -0.727, -0.257], [-5.036, 1.454, -0.257], [-2.518, 1.454, -0.257], [-3.777, 3.634, -0.257], [-5.036, -2.907, -0.257], [-1.259, 3.634, -0.257], [-1.259, -0.727, -0.257], [-2.518, 0.0, 0.257], [-3.777, 2.18, 0.257], [-1.259, 2.18, 0.257], [-2.518, 4.361, 0.257], [-3.777, -2.18, 0.257], [-5.036, 0.0, 0.257], [-1.259, 6.541, 0.257], [-2.518, 0.0, 1.799], [-3.777, 2.18, 1.799], [-1.259, 2.18, 1.799], [-2.518, 4.361, 1.799], [-3.777, -2.18, 1.799], [-5.036, 0.0, 1.799], [-1.259, 6.541, 1.799], [-1.259, 0.727, 2.313], [-2.518, 2.907, 2.313], [-5.036, -1.454, 2.313], [-1.259, 5.088, 2.313], [-2.518, -1.454, 2.313], [-3.777, 0.727, 2.313], [-5.036, 2.907, 2.313], [-1.264, 0.729, 3.849], [-2.52, 2.909, 3.85], [-5.039, -1.451, 3.849], [-1.263, 5.09, 3.85], [-2.522, -1.452, 3.85], [-3.781, 0.729, 3.85], [-5.04, 2.909, 3.849], [-1.262, -0.726, 4.363], [-5.04, -2.905, 4.362], [-3.781, 3.635, 4.362], [-3.78, -0.726, 4.363], [-5.04, 1.455, 4.364], [-1.261, 3.636, 4.365], [-2.522, 1.456, 4.364], [-3.783, -0.725, 5.905], [-3.785, 3.636, 5.903], [-5.043, -2.905, 5.903], [-5.043, 1.455, 5.906], [-1.265, -0.726, 5.904], [-2.525, 1.456, 5.904], [-1.267, 3.635, 5.906], [-3.784, -2.18, 6.416], [-2.523, 0.003, 6.416], [-3.783, 2.183, 6.418], [-2.526, 4.361, 6.417], [-5.042, 0.001, 6.418], [-1.267, 2.182, 6.417], [-6.301, 2.182, 6.418], [-3.787, -2.176, 7.957], [-2.529, 0.005, 7.958], [-2.53, 4.366, 7.959], [-3.789, 2.185, 7.963], [-5.046, 0.006, 7.963], [-0.011, 0.005, 7.962], [-1.271, 2.186, 7.961], [-2.53, -1.448, 8.439], [-5.048, 2.914, 8.448], [-3.786, 0.731, 8.445], [-1.271, 0.731, 8.444], [-2.53, 2.914, 8.447], [-5.046, -1.449, 8.444], [-1.271, 5.093, 8.443], [-2.528, -1.456, 9.539], [-3.772, 0.727, 9.546], [-5.045, 2.923, 9.551], [-1.28, 0.727, 9.547], [-2.529, 2.918, 9.55], [-5.046, -1.45, 9.548], [-1.279, 5.088, 9.546], [-2.537, -1.311, 12.18], [-4.783, -2.692, 12.844], [-1.472, 3.962, 12.846], [-2.609, 1.329, 12.846], [-5.057, 1.596, 13.576], [-1.327, -0.169, 14.208], [-4.131, -0.834, 14.21], [-3.413, 3.611, 14.21], [-1.277, 2.323, 14.986], [-3.485, 1.042, 15.691], [-1.282, 4.874, 15.693], [-4.102, -3.311, 15.693], [-2.536, -1.31, 16.411], [-2.862, 2.867, 17.126], [-5.051, -0.941, 17.127], [-0.962, 0.677, 17.128], [-5.055, 1.597, 17.867], [-2.214, 4.683, 18.607], [-3.801, -2.41, 18.607], [-2.858, 0.33, 18.609], [-1.28, 2.323, 19.321], [-0.331, -0.033, 20.042], [-3.794, 2.676, 20.043], [-4.754, -0.04, 20.043]]}, "structure_relaxed_in_r2scan": {"lattice_angstrom": [[-1.259, 6.541, 0.0], [-5.035, -4.361, 0.0], [2.493, 0.194, 37.801]], "species": ["Si", "Mo", "Mo", "Mo", "Si", "Mo", "Mo", "Mo", "Si", "H", "H", "H", "H", "H", "H", "H", "C", "C", "C", "C", "C", "C", "C", "C", "C", "C", "C", "C", "C", "C", "C", "C", "C", "C", "C", "C", "C", "C", "C", "C", "C", "C", "C", "C", "C", "C", "C", "C", "C", "C", "C", "C", "C", "C", "C", "C", "C", "C", "C", "C", "C", "C", "C", "C", "C", "C", "C", "C", "C", "C", "C", "C", "C", "C", "C", "C", "C", "C", "C", "C", "C", "C", "C", "C", "C", "C", "C", "C", "C", "C", "C", "C", "C", "C", "C", "C", "C", "C", "C", "C", "C", "C", "C", "C", "C", "C", "C", "C", "C", "C", "C", "C", "C", "C", "C", "C", "C", "C", "C", "C", "C", "C", "C", "C", "C", "C", "C", "C", "C", "C", "C", "C", "C", "C", "C", "C", "C", "C", "C", "C", "C", "C", "C", "C", "C", "C", "C", "C", "C", "C", "C", "C", "C", "C", "C", "C", "H", "H", "H", "H", "H", "H", "H", "Si", "Mo", "Mo", "Mo", "Si", "Mo", "Mo", "Mo", "Si", "Mo", "Mo", "Mo", "Si", "Mo", "Mo", "Mo", "Si", "Mo", "Mo", "Mo", "Si", "Mo", "Mo", "Mo"], "cartesian_positions_angstrom": [[-5.042, -1.473, -17.02], [-4.201, 3.77, -16.25], [-2.168, 1.689, -16.281], [-4.964, 0.978, -16.255], [-1.252, -0.777, -15.661], [-1.519, 3.529, -14.852], [-4.913, -3.116, -14.874], [-3.666, -0.496, -14.868], [-3.768, 2.172, -14.292], [-2.52, 4.361, -11.622], [-5.036, 0.001, -11.627], [-6.298, 2.183, -11.618], [-3.784, -2.182, -11.622], [-1.266, 2.182, -11.625], [-2.527, -0.0, -11.624], [-3.778, 2.183, -11.611], [-2.52, 4.364, -10.518], [-6.299, 2.184, -10.513], [-5.038, 0.001, -10.522], [-3.782, -2.179, -10.516], [-3.779, 2.183, -10.511], [-1.264, 2.184, -10.52], [-2.523, 0.001, -10.518], [-5.041, -1.451, -10.033], [-1.265, 0.731, -10.034], [-1.26, 5.089, -10.032], [-2.521, -1.453, -10.033], [-2.521, 2.912, -10.028], [-3.781, 0.729, -10.03], [-5.038, 2.909, -10.027], [-1.266, 5.091, -8.481], [-1.261, 0.728, -8.483], [-5.037, -1.453, -8.482], [-2.524, -1.452, -8.482], [-2.519, 2.912, -8.479], [-3.777, 0.729, -8.48], [-5.042, 2.908, -8.478], [-1.266, -0.724, -7.968], [-3.781, 3.636, -7.969], [-5.039, 1.452, -7.97], [-1.258, 3.637, -7.969], [-3.78, -0.724, -7.967], [-2.517, 1.457, -7.968], [-5.04, -2.905, -7.967], [-5.039, 1.455, -6.426], [-1.262, -0.725, -6.424], [-2.519, 1.458, -6.425], [-3.781, 3.633, -6.425], [-3.778, -0.727, -6.424], [-1.261, 3.636, -6.426], [-5.038, -2.906, -6.424], [-3.78, 2.18, -5.91], [-6.297, 2.182, -5.911], [-3.779, -2.18, -5.911], [-1.259, 2.183, -5.912], [-2.522, 4.361, -5.914], [-5.037, 0.001, -5.913], [-2.52, 0.003, -5.912], [-3.776, 2.18, -4.367], [-3.776, -2.179, -4.368], [-5.035, -4.361, -4.368], [-2.519, 4.362, -4.372], [-1.259, 2.181, -4.369], [-2.517, 0.002, -4.369], [-5.036, -0.0, -4.37], [-5.035, -1.453, -3.854], [-1.259, 5.087, -3.855], [-3.777, 0.726, -3.855], [-5.035, 2.908, -3.855], [-1.258, 0.727, -3.855], [-2.517, 2.908, -3.855], [-2.517, -1.452, -3.855], [-5.036, -1.454, -2.313], [-1.259, 5.088, -2.313], [-3.777, 0.727, -2.313], [-5.036, 2.907, -2.313], [-1.259, 0.727, -2.313], [-2.518, 2.907, -2.313], [-2.518, -1.454, -2.313], [-3.777, -0.727, -1.799], [-5.036, 1.454, -1.799], [-2.518, 1.454, -1.799], [-3.777, 3.634, -1.799], [-5.036, -2.907, -1.799], [-1.259, 3.634, -1.799], [-1.259, -0.727, -1.799], [-3.777, -0.727, -0.257], [-5.036, 1.454, -0.257], [-2.518, 1.454, -0.257], [-3.777, 3.634, -0.257], [-5.036, -2.907, -0.257], [-1.259, 3.634, -0.257], [-1.259, -0.727, -0.257], [-2.518, 0.0, 0.257], [-3.777, 2.18, 0.257], [-1.259, 2.18, 0.257], [-2.518, 4.361, 0.257], [-3.777, -2.18, 0.257], [-5.036, 0.0, 0.257], [-1.259, 6.541, 0.257], [-2.518, 0.0, 1.799], [-3.777, 2.18, 1.799], [-1.259, 2.18, 1.799], [-2.518, 4.361, 1.799], [-3.777, -2.18, 1.799], [-5.036, 0.0, 1.799], [-1.259, 6.541, 1.799], [-1.259, 0.727, 2.313], [-2.518, 2.907, 2.313], [-5.036, -1.454, 2.313], [-1.259, 5.088, 2.313], [-2.518, -1.454, 2.313], [-3.777, 0.727, 2.313], [-5.036, 2.907, 2.313], [-1.26, 0.727, 3.855], [-2.518, 2.908, 3.855], [-5.036, -1.454, 3.855], [-1.259, 5.088, 3.856], [-2.519, -1.453, 3.854], [-3.776, 0.727, 3.855], [-5.035, 2.907, 3.856], [-1.26, -0.727, 4.366], [-5.036, -2.908, 4.369], [-3.776, 3.635, 4.369], [-3.777, -0.727, 4.367], [-5.035, 1.452, 4.37], [-1.259, 3.634, 4.367], [-2.517, 1.455, 4.368], [-3.777, -0.728, 5.91], [-3.776, 3.633, 5.912], [-5.038, -2.907, 5.911], [-5.036, 1.453, 5.915], [-1.26, -0.727, 5.91], [-2.517, 1.455, 5.911], [-1.257, 3.632, 5.91], [-3.779, -2.182, 6.423], [-2.518, 0.001, 6.422], [-3.775, 2.18, 6.424], [-2.514, 4.359, 6.422], [-5.034, -0.002, 6.424], [-1.259, 2.18, 6.425], [-6.296, 2.181, 6.423], [-3.776, -2.181, 7.972], [-2.516, -0.001, 7.972], [-2.516, 4.36, 7.972], [-3.775, 2.179, 7.975], [-5.034, -0.001, 7.975], [0.002, -0.001, 7.975], [-1.257, 2.18, 7.975], [-2.516, -1.455, 8.454], [-5.034, 2.906, 8.461], [-3.775, 0.726, 8.46], [-1.257, 0.726, 8.459], [-2.516, 2.907, 8.459], [-5.034, -1.455, 8.46], [-1.257, 5.086, 8.46], [-2.514, -1.453, 9.554], [-3.775, 0.72, 9.564], [-5.029, 2.908, 9.566], [-1.259, 0.725, 9.564], [-2.514, 2.912, 9.565], [-5.028, -1.458, 9.566], [-1.263, 5.086, 9.565], [-2.552, -1.344, 12.225], [-4.8, -2.703, 12.786], [-1.409, 3.944, 12.807], [-2.654, 1.323, 12.802], [-5.068, 1.605, 13.595], [-1.356, -0.15, 14.19], [-4.153, -0.862, 14.214], [-3.379, 3.599, 14.184], [-1.279, 2.3, 14.954], [-3.488, 1.033, 15.692], [-1.288, 4.877, 15.694], [-4.083, -3.306, 15.704], [-2.531, -1.31, 16.392], [-2.864, 2.867, 17.122], [-5.055, -0.938, 17.122], [-0.956, 0.679, 17.129], [-5.061, 1.601, 17.867], [-2.222, 4.695, 18.612], [-3.807, -2.401, 18.613], [-2.872, 0.343, 18.605], [-1.296, 2.332, 19.342], [-0.339, -0.011, 20.042], [-3.798, 2.685, 20.04], [-4.78, -0.033, 20.032]]}}], "notes_on_the_results": {"notes": ["at hole barriers under 0.59 eV the Fermi level is inside r²SCAN's own valence band, whose holes may hold the barrier up", "the search could add or remove atoms at the chemical potentials given, as if from a reservoir, and the interface energy includes what that gained; had the two crystals been their only source, with pure elements left over, the same cells would give 1.79 J/m², or less if those elements reacted in turn"]}, "run_times": ["structure search with the learned potential PET-MAD, 2 runs (187 atoms): 1,406 to 1,766 s each on 16 vCPUs (AMD EPYC).", "r²SCAN relaxation in our DFT code, 2 runs (187 atoms): 188 to 201 s each on 16 vCPUs (Intel Xeon).", "r²SCAN single point in our DFT code, 2 runs (187 atoms): 707 to 880 s each on 16 vCPUs (AMD EPYC, Intel Xeon)."]}